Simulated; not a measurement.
{"formula": "CaOsBr6", "space_group": "C2/m", "property": "refractive index and optical absorption", "method": {"name": "r²SCAN+rVV10 by independent particles, moved to HSE06's gap, without excitons, local fields, phonons or spin–orbit coupling", "program": "dft", "known_error": "In our test on PbTe, whose gap spin–orbit coupling nearly closes, this method falsely made it a solar cell of 28% efficiency."}, "notes": ["Spin–orbit coupling, which is left out, may change the gap and this spectrum.", "The onsets share the error of HSE06's gap. In our one test on a magnet of a 4d or 5d metal HSE06's gap was about 2 eV wider than the measured one, and in 44 magnetic insulators of 3d metals it missed by 0.7 eV on average.", "The remaining notes are on the crystal's structure and ground state.", "The ground state's two gaps alone don't show whether spin–orbit coupling has inverted the bands.", "Without a U, the gap in r²SCAN+rVV10 of a compound with moments on an open d shell can be several times too narrow.", "With spin–orbit coupling a gap in r²SCAN+rVV10 is usually too narrow, unless the bands are inverted, so it needn't be nearer the real one than the gap without.", "The magnetic orders were compared without spin–orbit coupling, which is strong on Os, and can change which is lowest.", "r²SCAN+rVV10 can choose the wrong magnetic order, or give one to a crystal that really has none."], "caution": "Some of these results are doubtful; see the notes after them.", "structure": {"cell": {"a": 8.176, "b": 10.551, "c": 6.846, "beta": 111.19}, "sites": [["Ca", "2a", 0, 0, 0], ["Os", "2c", 0, 0, 0.5], ["Br", "4i", 0.2698, 0, 0.4109], ["Br", "8j", 0.1342, 0.1696, 0.7654]], "relaxed_in": "r²SCAN+rVV10", "starting_structure": "a calculated one from the Alexandria database"}, "values": {"refractive_index_at_long_wavelengths": 2.04, "electronic_permittivity": 4.16, "refractive_index_at_589_nm": 2.24, "refractive_index_at_589_nm_by_polarisation": {"along b": 2.2, "at 51° from c": 2.2, "at 30° from a": 2.33}, "birefringence_at_long_wavelengths": 0.051, "birefringence_at_589_nm": 0.136, "abbe_number": null, "onset_of_direct_absorption_at_1_per_μm_eV": 2.04, "onset_above_band_gap_eV": 0.53, "onset_of_direct_absorption_at_10_per_μm_eV": 2.89, "direct_absorption_at_589_nm_per_μm": 4.5, "efficiency_of_an_ideal_solar_cell_0.5_μm_thick_by_direct_absorption_percent": 16.9}, "ground_state": {"method": "r²SCAN+rVV10", "program": "dft", "energy_above_hull_meV_per_atom": 71, "magnetic_order": "antiferromagnetic", "kind_of_order_is_decided_in_this_method": false}, "notes_on_the_results": {"notes": ["Spin–orbit coupling takes much of r²SCAN+rVV10's gap, so this spectrum, which lacks it, may be far from the real one.", "Every transition is moved up by 1.04 eV, which makes the least direct gap 1.51 eV, as in HSE06. That is also its band gap.", "The transition across r²SCAN+rVV10's least direct gap is forbidden or nearly so: its Kane energy 2|p|²/m is under 0.01 eV. No transition at that point up to 3.0 eV higher has a mean Kane energy of 1 eV.", "Direct absorption that is under 1 per μm, but can still matter in a thick piece, begins at the least direct gap of 1.51 eV.", "Some polarisation reaches 1 per μm at 2.02 eV, and at 2.57 eV all of them do, a spread of 0.55 eV. The first polarisation lies along b and the last at 36° from c, 90° apart. In between, the strongest absorption falls back to 1.6 per μm, at 2.42 eV.", "Up to 9 eV, the mean ε₂, smoothed by 0.1 eV, has 6 peaks, of which the lowest in energy and the most prominent are 0.50 at 2.1 eV, 3.3 at 3.3 eV, 4.0 at 4.8 eV and 3.6 at 6.5 eV.", "Light of 589 nm lies above the direct gap, so the index there is the real part of a complex one, which we haven't tested and which can change fast with the wavelength. The mean index rises by 0.1603 from 656 to 486 nm, for an Abbe number of 7.7, which doesn't count, since the crystal absorbs at or near those wavelengths.", "Sunlight (AM1.5G) offers 28.8 mA/cm² above the band gap of 1.51 eV, of which a film 500 nm thick on a mirror, with no reflection at its front, absorbs 15.4. With only the radiative loss of a perfect absorber with that gap, a film's efficiency would be 16.9%. That is as uncertain as the absorption near the edge.", "The shift exceeds the gap that it corrects, so the strength of the absorption near the edge is uncertain. Where that absorption is strong, the index is uncertain too, even at long wavelengths. In a magnet one shift for all transitions is crude, and those within an ion's own shell, which colour many such crystals, are missing. Local fields would lower the index and the absorption most for light polarised perpendicular to its chains. If p, d or f levels of Os form a band edge, spin–orbit coupling mixes them, which can brighten a weak or forbidden transition, though not one that parity forbids, and can shrink the spread between polarisations.", "The remaining notes are on the crystal's structure and ground state.", "Started from a learned potential's guess instead, DFT relaxes the crystal into another form, with space group P-31m and 31.50 Å³ per atom, which is 16 meV per atom lower, and which the energy above the hull doesn't count.", "By the formula's charges, its Os has four 5d electrons, and in an octahedron spin–orbit coupling usually leaves such an ion with no moment (J = 0). So the real crystal may well have no moments on Os, and no order of them. In our tests K₂OsBr₆ and Ba₂YIrO₆ kept their moments even with the coupling, though both are really non-magnetic (Warzanowski et al., doi:10.1103/PhysRevB.108.125120, 2023; and Hammerath et al., arXiv:1707.06027, 2017)."]}, "run_times": {"this_property": ["HSE06 single point with band energies (16 atoms, 12 k-points, bands at 6 k-points, spin-polarised): 83 s on 16 vCPUs (Intel Xeon).", "r²SCAN+rVV10 single point with independent-particle optics (16 atoms, 72 k-points, 36-point k-mesh for the optics, 182 bands, k·p interpolation between the k-points, spin-polarised): 2.6 min on 16 vCPUs (Intel Xeon).", "r²SCAN+rVV10 single point with independent-particle optics (16 atoms, 72 k-points, 1 k-point for the optics, 42 empty bands, spin-polarised): 74 s on 16 vCPUs (Intel Xeon).", "Together these used 83 vCPU-minutes."]}}